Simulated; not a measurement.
{"step": "Ir(CH2CHCH2)(CH2CCH2)* → Ir(CH2CHCH2)* + CH2CCH2*", "covered_by": "Si*, 24 in the cell, or 15.3 a nm²", "face": "IrSi(011)", "about": "Part of a network of reactions for the thermal atomic layer deposition of IrSi on itself. The slab was cut from the crystal at rev-vdW-DF2's lattice (a = 5.556, b = 3.295, c = 6.265 Å), and is 7.4 Å thick, with its lowest 50% of atoms held and Si outermost. In rev-vdW-DF2 it had the lowest surface energy, by only 1 to 3%, of 38 endings of 9 low-index faces that aren't polar, each in its smallest cell, at chemical potentials midway between those of the film's equilibria with its two neighbouring solids. In rev-vdW-DF2's tests of this slab with Cl, CO and an adatom, a finer k-mesh than the energies' moved an energy of adsorption by up to 0.03 eV (1.6%), and more held layers by 0.07 eV (4.1%), where the percentages are of those energies' mean size.", "method": "Plane-wave PAW DFT in our DFT code. rev-vdW-DF2 made the structures and vibrations, from starts that learned potentials proposed, and r²SCAN+rVV10, optB88-vdW and RPBE are single points on those structures. optB88-vdW is close kin to rev-vdW-DF2, so their agreement shows little. RPBE has no dispersion, so it binds large fragments too weakly, to the slab and to each other. A star marks what is adsorbed. Energies are electronic, with no zero-point energy unless they say so. PET-MAD ran with D3 dispersion. The slab is Ir48Si48, with its lowest 48 atoms held, in a cell of 1.57 nm² by 27.5 Å, with a dipole correction. Its k-mesh is 2×2 shifted for structures and 2×2 shifted for energies, which are extrapolated from a Gaussian smearing of 0.2 eV. Each energy had a search for lower electronic states. rev-vdW-DF2's also tested for a magnet, and the other methods have spin only where it found one. In a bond or a structure the slab's atoms are marked (s) and the layer's (l), and z is from the slab's highest atom under the layer alone. Atoms count as bonded within 1.22 times the sum of their covalent radii plus 0.1 Å, and hollows of different stacking aren't told apart. Wavenumbers are with the slab held still, so by the reduced mass the stretch of a bond to one of its atoms is too low, by up to about half where that atom is much the lighter. The layer is held still too, so the stretch of a heavy atom's bond to one of its light atoms can be several times too low. The layer serves as the surface. Its atoms stay near their places in the lowest arrangement found in which all touch the slab, and none of the slab's moves by over about 1.8 Å. Each energy is taken against that layer alone. Whatever the equation names is added to the whole layer. Whether such a layer would form, or last at a process's temperature, isn't tested here. Each reactant and product is at its lowest found, in a cell of its own with the whole layer.", "the_layer_alone_in_rev-vdW-DF2": {"copies_by_their_bonds": {"Si to 2 Ir and 1 Si": 7, "Si to 1 Si": 7, "Si to 1 Ir and 1 Si": 6, "Si to 1 Ir and 2 Si": 3, "Si to 2 Ir": 1}, "contacts_of_bonding_length_between_copies": {"Si–Si": 36}}, "search": "The learned potential PET-MAD began 32 scans, and refined the lowest. DFT tried 1 of its lowest paths, and a lower one may exist. Moves between sites are taken to be faster than the step.", "known_errors": ["Against 15 barriers of small molecules on Ru, Rh, Ir and NiAl, derived from measurements (three are those of functionals that match molecular beams, one of them RPBE), the mean absolute error was 0.41 eV (46% of the mean size) in rev-vdW-DF2, 0.50 (55%) in r²SCAN+rVV10, 0.35 (39%) in optB88-vdW and 0.16 (18%) in RPBE. On average rev-vdW-DF2 put the 7 from the gas 0.56 eV (77%) too low, the 5 splittings on the surface 0.29 eV (31%) too low and the 3 recombinations 0.28 eV (22%) too high. In rev-vdW-DF2, 29 differences between them of over 0.2 eV (0.87 on average) were 58% off, and 86% had the right sign. So rev-vdW-DF2 missed our pass mark (0.2 eV and 25%, with differences under 50% off and 85% right in sign). RPBE met it. Trends between faces are barely tested. No measured case had a halogen, a precursor or a large ligand, or was on Mo or a silicide.", "In all 26 whole reactions that were checked against tabulated enthalpies (of metal halides, carbonyls and RuO₄), all four methods put the way from the gaseous precursor to the film too far uphill, by a mean 1.6 to 1.9 eV a molecule (47% to 57% of the mean size). Their spread doesn't show this error, and how it's shared among the steps is unknown.", "That check is of clean faces. Among spectators only two values were checked, water's binding among O on Ru and CO's barrier to burning among O on Rh (with 0.44 of a layer, against the measured 0.5), and the mean absolute error was 0.18 eV (20% of the mean size) in rev-vdW-DF2, 0.33 (37%) in r²SCAN+rVV10, 0.18 (21%) in optB88-vdW and 0.27 (30%) in RPBE. These are too few for a pass.", "A lower arrangement may exist. A fragment that is no step's reactant has seldom had such a start.", "Of 161 random states and tops on covered faces, a search twice as long from another seed found one lower by over 0.1 eV for 29 (18%), by 1.12 eV at most, and only a higher one for 25. It found one for 1 of the 2 that had none.", "In 14 random cases with no spin in the narrower cells, VASP's r²SCAN+rVV10 gave the saddles' heights over their two ends within 0.008 eV of this program's on average (1.0% of their mean size), and 0.04 eV at worst."], "outcome": "The top is a saddle that was converged on DFT's forces, with a negative curvature along its mode. DFT relaxations from its two sides gave the structures before and after it. Those could stop at 0.05 eV/Å, so either may be a shelf and no true minimum. The saddle's mode hardly changes the reacting Ir–C distance, so it's mainly another motion, such as a turn, a slide or an approach to the slab.", "top_above_the_reactants_eV": {"covered": {"rev-vdW-DF2": 1.04, "r²SCAN+rVV10": 1.31, "optB88-vdW": 1.06, "RPBE": 0.77, "range": "0.54 eV, 52% of their mean size (0.27 eV without RPBE)"}, "clean": {"rev-vdW-DF2": 0.86, "r²SCAN+rVV10": 0.86, "optB88-vdW": 0.81, "RPBE": 0.77}}, "top_above_the_products_eV": {"covered": {"rev-vdW-DF2": 2.68, "r²SCAN+rVV10": 3.26, "optB88-vdW": 2.55, "RPBE": 2.19, "range": "1.07 eV, 40% of their mean size (0.71 eV without RPBE)"}, "clean": {"rev-vdW-DF2": 0.55, "r²SCAN+rVV10": 0.62, "optB88-vdW": 0.51, "RPBE": 0.53}}, "reaction_energy_eV": {"covered": {"rev-vdW-DF2": -1.64, "r²SCAN+rVV10": -1.95, "optB88-vdW": -1.49, "RPBE": -1.41, "range": "0.54 eV, 33% of their mean size (0.46 eV without RPBE)", "signs": "agree"}, "clean": {"rev-vdW-DF2": 0.31, "r²SCAN+rVV10": 0.24, "optB88-vdW": 0.31, "RPBE": 0.23}}, "rise_of_the_top_from_the_clean_face_eV": {"rev-vdW-DF2": -0.41, "r²SCAN+rVV10": -0.1, "optB88-vdW": -0.64, "RPBE": -0.64, "range": "0.54 eV, 121% of their mean size (0.54 eV without RPBE)", "signs": "agree"}, "rates": {"about": "By transition-state theory, at kT/h over the highest in free energy of the top and the two sides, with no tunnelling, diffusion or count of equivalent paths. Where two fragments meet, a constant is per site, and is to be multiplied by both coverages. The adsorbate's atoms vibrate harmonically on a rigid slab, with imaginary modes and those under 50 cm⁻¹ raised to that, which understates the entropy of what is loosely bound. They leave out the layer's own vibrations and the entropy of its arrangements.", "°C": [200, 300, 400], "forward": {"rev-vdW-DF2_zero_point_change_to_the_top_eV": -0.02, "rev-vdW-DF2_prefactor_over_the_top_at_300_°C_per_s": "5.2e+12", "log10_rate_constant_per_s": {"rev-vdW-DF2": [1.8, 3.8, 5.1], "r²SCAN+rVV10": [-1.0, 1.4, 3.1], "optB88-vdW": [1.6, 3.6, 5.0], "RPBE": [4.7, 6.1, 7.1], "range": [5.7, 4.7, 4.0], "range_without_RPBE": [2.8, 2.4, 2.0]}}, "backward": {"rev-vdW-DF2_zero_point_change_to_the_top_eV": -0.04, "rev-vdW-DF2_prefactor_over_the_top_at_300_°C_per_s": "6.8e+12", "log10_rate_constant_per_s": {"rev-vdW-DF2": [-15.3, -10.3, -6.9], "r²SCAN+rVV10": [-21.5, -15.5, -11.2], "optB88-vdW": [-13.9, -9.2, -5.9], "RPBE": [-10.0, -6.0, -3.2], "range": [11.5, 9.5, 8.0], "range_without_RPBE": [7.6, 6.3, 5.3]}}}, "in_rev-vdW-DF2": {"apart": {"Ir(CH2CHCH2)(CH2CCH2)*": "Ir to 4 Si; C to 1 Si (×3)", "Ir(CH2CHCH2)*": "Ir to 1 Ir and 6 Si; C to 1 Si", "CH2CCH2*": "C to 1 Si (×2); C to 2 Si"}, "along_the_path": {"before": {"eV_against_the_top_on_the_structures_mesh": -0.93, "parting_Ir1–C14_Å": 2.3, "bonded": "Ir to 4 Si; C to 1 Si (×4)"}, "top": {"eV_against_the_top_on_the_structures_mesh": 0.0, "parting_Ir1–C14_Å": 4.68, "bonded": "Ir to 5 Si; C to 1 Si (×4)"}, "after": {"eV_against_the_top_on_the_structures_mesh": -0.26, "parting_Ir1–C14_Å": 4.64, "bonded": "Ir to 5 Si; C to 1 Si (×4)"}}, "at_the_top": {"bonds_to_the_slab_Å": {"Ir1–Si(l)": [2.25, 2.34, 2.4, 2.62, 2.87], "C2–Si(l)": [1.96], "C5–Si(l)": [1.91], "C10–Si(l)": [1.94], "C13–Si(l)": [1.94]}, "own_bonds_Å": {"C2–C5": 1.53, "Ir1–C7": 2.16, "C5–C7": 1.54, "C10–C13": 1.51, "C13–C14": 1.34}, "bader_charge_e": -3.89, "bader_charges_e": {"Ir1": -1.32, "C2": -0.61, "C5": -0.6, "C7": -0.2, "C10": -0.6, "C13": -0.64, "C14": -0.05}, "work_function_eV": {"the_layer_alone": 4.74, "with_it": 4.32}, "wavenumbers_cm-1": "55 89 119 124 147 177 220 220 255 259 393 401 446 477 492 576 607 654 656 727 728 847 881 906 948 969 979 1028 1038 1091 1110 1137 1144 1209 1366 1370 1391 1392 1566 2878 2892 2925 2951 2962 2968 2976 3011 3094", "structure_Å": "Ir1 0.00 0.00 2.66; C2 -2.77 1.11 4.08; H3 -3.05 0.25 4.72; H4 -3.63 1.80 4.03; C5 -1.47 1.78 4.55; H6 -1.61 2.44 5.42; C7 -0.37 0.71 4.67; H8 -0.69 -0.15 5.28; H9 0.57 1.12 5.09; C10 3.87 0.29 4.12; H11 4.62 0.35 4.92; H12 3.07 1.02 4.34; C13 3.32 -1.11 3.99; C14 3.54 -2.05 4.93; H15 3.16 -3.07 4.83; H16 4.13 -1.83 5.82; Si(l) -0.90 2.45 2.85; Si(l) 0.97 1.01 0.90; Si(l) 2.35 -1.62 2.39; Si(l) -2.35 0.36 2.32; Si(l) -0.65 -1.44 0.93; Si(l) 4.60 0.81 2.40"}}, "notes": ["Ir(CH2CHCH2)(CH2CCH2)* is bound differently on the clean face (Ir to 4 Ir and 2 Si; C to 1 Si (×2); C to 1 Ir), so the two faces' values are of unlike states.", "The two faces' tops are bound in unlike ways, so their difference includes a change of path."], "doubts": ["Some of these results are doubtful; see the notes after them."], "notes_on_the_results": {"doubts": ["Ir(CH2CHCH2)(CH2CCH2)* moves an atom of the slab or the layer by 1.04 Å, so it doesn't simply lie on the face as that was cut.", "Ir(CH2CHCH2)* moves an atom of the slab or the layer by 1.53 Å, so it doesn't simply lie on the face as that was cut.", "In rev-vdW-DF2 1 of 7 starts of Ir(CH2CHCH2)* didn't stay as they were. The lowest of those moved an atom of the surface by 1.7 Å, 0.94 eV above the given state.", "CH2CCH2* moves an atom of the slab or the layer by 1.36 Å, so it doesn't simply lie on the face as that was cut.", "On a rigid slab the saddle has no imaginary mode, so its lowest one is left out of the rates.", "The top moves an atom of the slab or the layer by 1.07 Å, so it doesn't simply lie on the face as that was cut.", "The layer itself may not last. In rev-vdW-DF2 a structure of it in which a copy rose out of contact with the slab lay 0.23 eV lower, and was set aside."]}, "run_times": ["a search for a fragment's layers with the learned potential PET-MAD (132 atoms): 5,184 s on 16 vCPUs (AMD EPYC).", "anneals by molecular dynamics, and relaxations with a learned potential, and not DFT (120 atoms): 86 s on one shared H100.", "relaxations with a learned potential, and not DFT (120 atoms): 2 s on one shared H100.", "rev-vdW-DF2 relaxation of a slab in our DFT code, 5 runs (120 atoms): 141 to 278 s each on 16 vCPUs (AMD EPYC).", "rev-vdW-DF2 single point on a slab in our DFT code, with a search for lower electronic states, 4 runs (120 to 136 atoms): 59 to 459 s each on 16 vCPUs (AMD EPYC, Intel Xeon).", "a search for a fragment's poses with the learned potential PET-MAD (136 atoms): 3,061 s on 16 vCPUs (Intel Xeon).", "a search for a step's saddles with the learned potential PET-MAD (136 atoms): 3,086 s on 16 vCPUs (AMD EPYC).", "rev-vdW-DF2 search for a saddle and its ends in our DFT code, with the learned potential PET-MAD choosing the steps (136 atoms): 862 s on 16 vCPUs (AMD EPYC).", "r²SCAN+rVV10 single point on a slab in our DFT code, with a search for lower electronic states, 2 runs (120 to 136 atoms): 219 to 359 s each on 16 vCPUs (AMD EPYC).", "optB88-vdW single point on a slab in our DFT code, with a search for lower electronic states, 2 runs (120 to 136 atoms): 71 to 73 s each on 16 vCPUs (AMD EPYC, Intel Xeon).", "RPBE single point on a slab in our DFT code, with a search for lower electronic states, 2 runs (120 to 136 atoms): 50 to 157 s each on 16 vCPUs (Intel Xeon).", "rev-vdW-DF2 force constants of an adsorbate by finite differences in our DFT code, 3 runs (136 atoms): 856 to 1,840 s each on 16 vCPUs (AMD EPYC, Intel Xeon)."]}